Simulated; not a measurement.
{"formula": "Cu", "space_group": "R-3m", "property": "surface energy and work function", "of": {"face": "(0 1 -1 2)", "termination": "half a plane of Cu, with Cu at 0.95 Å and Cu at 1.18 Å beneath it as cut"}, "method": {"name": "r²SCAN on a slab", "program": "dft", "known_error": "In our r²SCAN tests, work functions were 0.2 eV too low on average and up to 0.7 (37 faces of 16 crystals), and five elements' mean surface energies within 21% of measurement; compounds' are untested."}, "notes": ["The surface stress is rough: in our test on one face of a metal, it went from 0.8 to 1.9 N/m with the mesh and the thickness.", "The cut leaves half of one plane on each side, and a face that ends in a whole plane can have very different values.", "The cut breaks 62.0 Cu–Cu (2.53 to 2.54 Å) bonds per nm², for the two new faces together.", "The slab is bare and stoichiometric. A learned potential (PET-OMat) chose its cut and starting positions, from which r²SCAN relaxed it. A reconstruction may have been missed, and no other thickness was tried."], "caution": "The crystal's structure or ground state is in some doubt; see the notes after the results.", "structure": {"cell": {"a": 2.526, "c": 18.635}, "sites": [["Cu", "3a", 0, 0, 0], ["Cu", "6c", 0, 0, 0.2224]], "relaxed_in": "r²SCAN", "starting_structure": "a calculated one from the Alexandria database", "slab": {"atoms": 42, "thickness_A": 14.9, "surface_cell": {"a": 2.53, "b": 12.76, "gamma": 90.0}}}, "values": {"surface_energy_J_per_m2": 1.75, "work_function_eV": 4.6, "tensile_surface_stress_averaged_over_directions_N_per_m": 1.4, "outer_atoms_move_out_from_slab_middle_A": {"Cu": -0.14}}, "measured": ["Measured on Cu (phase not stated): mean surface energy 1.72 J/m² (at the melting point).", "Measured on Cu (Fm-3m): mean surface energy 1.72 J/m² (solid at melting point).", "Measured on Cu (Fm-3m): mean surface energy 1.7 J/m² (solid-vapor).", "Measured on Cu (Fm-3m): work function 4.5 eV (approximate).", "Measured on Cu (fcc, Fm-3m): work function 4.6 eV.", "Measured on Cu (phase not stated): work function 4.65 eV (clean surface in vacuum)."], "ground_state": {"method": "r²SCAN", "program": "dft", "energy_above_hull_meV_per_atom": 6, "magnetic_order": "none"}, "notes_on_the_results": {"notes": ["Another cut of this face gives 1.75 J/m², as the mean of its two sides.", "The remaining notes are on the crystal's structure and ground state.", "Another structure of this formula, a measured one (COD 9013014) in space group Fm-3m, lies 6 meV per atom below the crystal."]}, "run_times": {"this_property": ["The learned potential PET-OMat, first guess at the structure, which DFT may not use (3 atoms): 5 s on 4 vCPUs (AMD EPYC).", "The learned potential PET-OMat, screening and relaxations of candidate slabs, 3 runs (at most 112 atoms): from 27 s (1 face) to 70 s (13 faces) on 16 vCPUs, summing to 2.3 min.", "r²SCAN relaxation in a fixed cell, 4 runs (cell with vacuum, 4 steps): from 7 s (9 atoms, 225 k-points) to 95 s (42 atoms, 45 k-points) on 16 vCPUs, summing to 3.1 min.", "r²SCAN single point, 5 runs: from 19 s (9 atoms, 484 k-points, cell with vacuum) to 2.2 min (6 atoms, 3,410 k-points) on 4 vCPUs (Intel Xeon), summing to 5.3 min.", "r²SCAN single point, 3 runs (cell with vacuum): from 28 s (21 atoms, 198 k-points) to 62 s (42 atoms, 110 k-points) on 16 vCPUs, summing to 2.3 min.", "Together these used 2.4 vCPU-hours.", "These runs were for 4 cuts of its faces together."]}}